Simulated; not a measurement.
{"formula": "SrNi4Sn2", "space_group": "I4/mcm", "property": "electron–phonon coupling and superconductivity", "method": {"name": "An attempt at harmonic phonons and their coupling to the electrons by linear response in r²SCAN, without spin–orbit coupling", "program": "dft", "known_error": "In our tests, several metals that have been made had an imaginary phonon in PBEsol, and of the 48 that didn't, three had one in r²SCAN."}, "values": {"electron_phonon_coupling_lambda": null, "superconducting_temperature_K": null}, "structure": {"cell": {"a": 7.839, "c": 7.718}, "sites": [["Sr", "4a", 0, 0, 0.25], ["Ni", "16l", 0.1345, 0.6345, 0.1615], ["Sn", "8h", 0.3392, 0.8392, 0]], "relaxed_in": "r²SCAN", "starting_structure": "a calculated one from the Materials Project"}, "ground_state": {"method": "r²SCAN", "program": "dft", "energy_above_hull_meV_per_atom": 17, "magnetic_order": "none"}, "notes_on_the_results": {"notes": ["No value is given. In r²SCAN it has an imaginary harmonic phonon, of 4.1i meV at q = (1, 0, 0) in the reciprocal axes of the cell that is given. The crystal may distort, or be held by its atoms' own motion, or the functional may be wrong. A mode this small can also come from too few k-points. In that phonon, Ni has 74% of the atoms' mean square displacement and Sn 26%. That displacement is 99% in the plane of a and b. Of the mean square motion between Ni and its nearest neighbours (Sn and Ni), nearly all is across the bonds."]}, "run_times": {"this_property": ["r²SCAN single point, 2 runs (14 atoms): 19 s (32 k-points) and 41 s (8×8×8 k-mesh) on 4 vCPUs (Intel Xeon).", "r²SCAN relaxation (14 atoms, 192 k-points, 2 steps): 8 s on 16 vCPUs (Intel Xeon).", "r²SCAN DFPT electron–phonon coupling with its ground state, Boltzmann resistivity and Eliashberg equations, stopped early after an imaginary phonon (14 atoms, 108 k-points, 4-point q-mesh): 2.3 min on 60 vCPUs (Intel Xeon).", "Together these used 2.4 vCPU-hours."]}}